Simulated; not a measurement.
{"formula": "Ta4CuP", "space_group": "P4/mcc", "property": "orbital make-up of the electronic states", "method": {"name": "r²SCAN, with Löwdin's projections of the states", "program": "our DFT code", "known_error": "In our tests on 61 crystals, our DFT code and VASP agreed within 0.05 eV on a centre and 1 point on a share nine times in ten, but another choice of orbitals often changes a share by 10 to 60% of itself, and typically moves a centre by 0.1 eV, or by 0.3 for an early metal's d and 0.7 for a metal's p."}, "notes": ["Our DFT code projects the states on free atoms' orbitals, made orthogonal by Löwdin's method, and our own script averages over energy, so counts and shares are approximate.", "A shell's centre is the mean energy of the middle 80% of its filled states, over all its element's atoms, and its marks are the means around their 10% and 90% points. Its count includes its share of the bonds, so a formally empty shell has one too.", "Energies are from the Fermi level, and states are counted down to −12 eV, or −17 for Ta 5d and P 3p. A shell may have gaps between its marks, so its centre is a mean and needn't be a level. Weight in a distant band can pull a mark far out, and the centre too.", "Densities of states are of both spins, and are converged to about 5%, except beside narrow peaks and in dips. Those at the Fermi level are averaged over about 0.1 eV, so beside a steep edge they take in its tail.", "The rest of the states lies in shells that aren't named, such as most elements' outer s, or in no orbital, as between the atoms. Most metals' empty p shells aren't projected on, so their neighbours' counts and shares take in part of that weight.", "These states are calculated without spin–orbit coupling, which would split Ta 5d."], "values": {"filled_shells": {"Ta 5d": {"electrons_per_atom": 4.1, "centre_eV": -2.34, "lower_mark_eV": -5.6, "upper_mark_eV": -0.4}, "Cu 3d": {"electrons_per_atom": 9.5, "centre_eV": -3.9, "lower_mark_eV": -4.7, "upper_mark_eV": -2.4}, "P 3p": {"electrons_per_atom": 3.5, "centre_eV": -5.72, "lower_mark_eV": -8.9, "upper_mark_eV": -2.6}}, "states_at_the_fermi_level_per_eV_per_atom": 0.68, "mean_states_per_eV_per_atom_in_ranges_from_the_fermi_level": {"−1.5 to 0 eV": 0.78, "−0.3 to 0 eV": 0.81, "0 to 0.3 eV": 0.61, "0 to 1.5 eV": 0.49}, "shares_at_the_fermi_level_percent": {"Ta 5d": 80, "Cu 3d": 5, "P 3p": 2, "the rest": 13}, "states_at_the_fermi_level_per_eV_per_atom_of_its_element": {"Ta 5d": 0.81, "Cu 3d": 0.19, "P 3p": 0.086}}, "structure": {"cell": {"a": 6.108, "c": 5.024}, "sites": [["Ta", "8m", 0.1644, 0.3415, 0], ["Cu", "2a", 0, 0, 0.25], ["P", "2c", 0.5, 0.5, 0.25]], "relaxed_in": "r²SCAN", "starting_structure": "a calculated one from the Alexandria database"}, "ground_state": {"method": "r²SCAN", "program": "our DFT code", "energy_above_hull_meV_per_atom": 69, "magnetic_order": "none"}, "notes_on_the_results": {"notes": ["Within 1.5 eV of the Fermi level the density of states, per eV and atom and averaged over about 0.1 eV, is highest (0.93) at −0.35 eV. It stays above half of that from −2.53 to +0.47 eV, which reaches beyond those 1.5 eV. Within 1.5 eV of the Fermi level it is lowest (0.38) at +1.00 eV."]}, "run_times": {"this_property": ["Our DFT code, r²SCAN single point with density of states (12 atoms, 252 k-points, 1,573-point k-mesh for the density of states): 12 s on 16 vCPUs (AMD EPYC)."]}}